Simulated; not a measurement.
{"formula": "CuPS3", "space_group": "C2/m", "property": "large polarons", "method": {"name": "r²SCAN, by Fröhlich's model and Feynman's solution of it, from the band masses, the Born charges and the vibrations at Γ", "program": "dft", "known_error": "In our tests on six simple semiconductors and halides, the electrons' coupling lay within 20% of the value that follows from measurements in five (listed by Devreese, arXiv:cond-mat/0004497) and was half of it in CuCl (whose measured phonon we took from memory), and holes, edges of d or f bands and compounds of Pb, Bi or Po weren't tested."}, "notes": ["Masses are in electron masses, at the polar phonons' energy from each band edge, and α is the Fröhlich coupling. The model leaves out short-range forces, which can trap a carrier whatever its α.", "Here k is in the reciprocal vectors of the cell that is given.", "The remaining notes are on the crystal's structure and ground state.", "r²SCAN puts Cu's and Ag's filled d levels too high, so such a compound's gap is typically 0.6 to 1.1 eV too narrow, and can close."], "caution": "Some of these results are doubtful; see the notes after them.", "values": {"electron_frohlich_coupling": 0.631, "electron_polaron_binding_meV": 27, "electron_polaron_mass_m_e": 1.1, "hole_frohlich_coupling": 0.756, "hole_polaron_binding_meV": 32, "hole_polaron_mass_m_e": 1.9, "mean_longitudinal_polar_phonon_meV": 43}, "structure": {"cell": {"a": 10.544, "b": 6.463, "c": 7.76, "beta": 125.71}, "sites": [["Cu", "4g", 0, 0.2512, 0], ["P", "4i", 0.3574, 0, 0.2883], ["S", "4h", 0, 0.2598, 0.5], ["S", "4i", 0.1534, 0, 0.2556], ["S", "4i", 0.3476, 0, 0.0188]], "relaxed_in": "r²SCAN", "starting_structure": "a calculated one from the Alexandria database"}, "ground_state": {"method": "r²SCAN", "program": "dft", "energy_above_hull_meV_per_atom": 65, "magnetic_order": "none"}, "notes_on_the_results": {"notes": ["ε∞ is 6.42 and ε₀ is 8.31, and 1/ε∞ − 1/ε₀, as a mean over directions, is 0.0334. The longitudinal polar modes that screen most lie between 15 and 72 meV. One mean stands for them only roughly.", "Electrons, at the zone-boundary point k = (1, 0, −0.5): the conductivity mass is 0.94, and α uses ⟨√m⟩² = 0.98. Summed over the polar modes, α is 0.63, and with a mean phonon of 43 meV the length √(ħ/2mω) is 9.5 Å. The polaron is bound by 27.4 meV, and its mass is 1.1.", "Holes, at a point near k = (0, 0.67, 0): the conductivity mass is 1.7, and α uses ⟨√m⟩² = 1.5. Summed over the polar modes, α is 0.76, and with a mean phonon of 42 meV the length √(ħ/2mω) is 7.6 Å. The polaron is bound by 32.3 meV, and its mass is 1.9. With the band's anisotropy, the coupling adds to the polaron's mass, to first order, as α = 0.84 would in a round band. Another valley at a point near k = (0, 0.12, 0.5), 0.07 eV further from the gap, is left out.", "Each band within 0.12 eV of an edge is calculated out to 0.4 Å⁻¹ from it, and interpolated smoothly between the calculated directions. The conductivity mass is from the carriers' mean squared speed in those bands, by Boltzmann's weights. Their kT is set to two fifths of the phonons' energy, so that a parabolic band's current would be carried at that energy.", "For the coupling and the range of masses, a band is taken as a parabola in each direction, which understates α and the polaron's mass where it flattens further out. Where it doesn't reach the phonons' energy, the parabola is fitted where it comes nearest to that, and is rough. In the coupling, a split-off band counts by its Boltzmann factor at 300 K, or is left out if it's over 0.04 eV away and flat in some direction. A polaron's mass is the conductivity mass times the factor that Feynman's whole solution gives for the ellipsoid that best fits its band.", "With so narrow a calculated gap, ε∞ and a light band's mass can be far off, and the polarons' values with them.", "The remaining notes are on the crystal's structure and ground state.", "The crystal lies 65 meV per atom above another structure of this formula, one from the Materials Project in space group P4_2/mnm."]}, "run_times": {"this_property": ["r²SCAN DFPT Γ-point phonons, permittivity and Born charges with their ground state (10 atoms, 100 k-points, further k-points of its own for the field's response): 42 s on 16 vCPUs (Intel Xeon).", "r²SCAN single point with band energies, 2 runs (10 atoms, 100 k-points): 4 s (bands at 105 k-points) and 4 s (bands at 196 k-points) on 16 vCPUs (AMD EPYC).", "r²SCAN single point with band energies, 3 runs (10 atoms, 100 k-points): from 7 s (bands at 32 k-points) to 9 s (bands at 45 k-points) on 4 vCPUs (AMD EPYC), summing to 23 s.", "r²SCAN single point with band energies (10 atoms, 100 k-points, bands at 30 k-points): 22 s on 4 vCPUs (Intel Xeon).", "Together these used 16 vCPU-minutes."]}}